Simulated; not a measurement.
{"formula": "Na2CaHfSe4", "space_group": "P2/m", "property": "orbital make-up of the electronic states", "method": {"name": "r²SCAN, with Löwdin's projections of the states", "program": "our DFT code", "known_error": "In our tests on 61 crystals, our DFT code and VASP agreed within 0.05 eV on a centre and 1 point on a share nine times in ten, but another choice of orbitals often changes a share by 10 to 60% of itself, and typically moves a centre by 0.1 eV, or by 0.3 for an early metal's d and 0.7 for a metal's p."}, "notes": ["Our DFT code projects the states on free atoms' orbitals, made orthogonal by Löwdin's method, and our own script averages over energy, so counts and shares are approximate.", "A shell's centre is the mean energy of the middle 80% of its filled states, over all its element's atoms, and its marks are the means around their 10% and 90% points. Its count includes its share of the bonds, so a formally empty shell has one too.", "Energies are from the valence-band top, and states are counted down to −17 eV. A shell may have gaps between its marks, so its centre is a mean and needn't be a level. Weight in a distant band can pull a mark far out, and the centre too.", "The shares of the highest filled and the lowest empty state are means over any states that are degenerate with them. Those within 0.3 eV can differ, since a flatter band nearby can outweigh that state.", "The rest of the states lies in shells that aren't named, such as most elements' outer s, or in no orbital, as between the atoms. Most metals' empty p shells aren't projected on, so their neighbours' counts and shares take in part of that weight.", "The empty d shell of Ca is projected on for the shares, and not for the counts.", "The d shell of Ca is wide enough to take in part of the neighbours' states, so its weight in the filled states can be too high.", "These states are calculated without spin–orbit coupling, which would split Hf 5d and Se 4p.", "The remaining notes are on the crystal's structure and ground state.", "The gap in r²SCAN is typically 20 to 30% too narrow, by our tests."], "structure": {"cell": {"a": 7.076, "b": 4.012, "c": 7.245, "beta": 108.17}, "sites": [["Na", "1a", 0, 0, 0], ["Na", "1e", 0.5, 0.5, 0], ["Ca", "1f", 0, 0.5, 0.5], ["Hf", "1g", 0.5, 0, 0.5], ["Se", "2m", 0.2673, 0, 0.7269], ["Se", "2n", 0.2782, 0.5, 0.2782]], "relaxed_in": "r²SCAN", "starting_structure": "a calculated one from the Alexandria database"}, "values": {"filled_shells": {"Hf 5d": {"electrons_per_atom": 2.5, "centre_eV": null, "lower_mark_eV": null, "upper_mark_eV": -1.6}, "Se 4p": {"electrons_per_atom": 5.0, "centre_eV": -2.04, "lower_mark_eV": -3.6, "upper_mark_eV": -0.7}}, "shares_within_0.3_eV_of_the_valence_band_top_percent": {"Se 4p": 96, "Hf 5d": 2, "Ca 3d": 1, "the rest": 1}, "shares_within_0.3_eV_of_the_conduction_band_bottom_percent": {"Hf 5d": 80, "Se 4p": 8, "Ca 3d": 1, "the rest": 11}, "shares_of_the_highest_filled_state_percent": {"Se 4p": 99, "the rest": 1}, "shares_of_the_lowest_empty_state_percent": {"Hf 5d": 81, "Se 4p": 5, "Ca 3d": 3, "the rest": 10}}, "ground_state": {"method": "r²SCAN", "program": "our DFT code", "energy_above_hull_meV_per_atom": 31, "magnetic_order": "none"}, "notes_on_the_results": {"notes": ["Part of Hf 5d lies far down, among the s bands, which pull its lower mark down to −10.1 eV, and can pull its centre too, which comes out at −3.27 eV, so neither is given as a value."]}, "run_times": {"this_property": ["Our DFT code, r²SCAN single point with density of states, 2 runs (8 atoms, 96 k-points, 1,008-point k-mesh for the density of states): 37 s each on 16 vCPUs (Intel Xeon).", "Of these, the runs added for the analysis of the shells (methods run: r²SCAN) used 9.9 vCPU-minutes.", "Of these, the runs added for the analysis of the band edges (methods run: r²SCAN) used 9.9 vCPU-minutes.", "A calculation may also rest on runs that weren't added for it."]}}